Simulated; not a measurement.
{"series": "The resistance of grain boundaries in Re (hcp): twins by 180° about the boundary's normal", "what_changes": "the plane. A member keeps its usual name, which may be another description of the same boundary.", "about": "These values are gathered from the members' own records, and the series may have further members that aren't given here. A pair of members is compared in the methods that have both. The methods disagree on it if two put it in opposite orders, each by more than any stated margin, and it's otherwise too close to tell if one is within that margin. Signs are counted likewise. A percentage is null where the mean size is within the margin. Agreement between methods doesn't show that they're right.", "quantities": [{"quantity": "the specific resistance at 300 K, in fΩ m²", "methods_and_checks": ["Landauer transmission from plane-wave DFT, in r²SCAN, PBEsol, LAK (the meta-GGA of Lebeda, Aschebrock and Kümmel) and PBEsol+SOC (with spin–orbit coupling), across one flat, ordered boundary that r²SCAN relaxed from potentials' proposals. The resistance leaves out the perfect crystals' ballistic one. This method missed its lab check. As a share of what measured polycrystals show for each boundary crossed, which is itself uncertain by up to twofold, the median resistance of clean coincidence boundaries was about 90% in Al, 20% in Cu and 20% in Ni. Against less certain measurements it was about 50% in Au and 80% in Mo. Aluminium's coherent twin resisted 9 times as much as in its one measurement, in each of two programs. Earlier studies by this method missed too, as real boundaries in bulk metals resisted more than the calculated ones."], "members": [{"member": "(10-11)[1-210] symmetric tilt boundary", "note": "In the transmission's longer slab r²SCAN leaves a force of 0.11 eV/Å on a relaxed atom.", "r²SCAN": 0.633, "PBEsol": 0.608, "LAK": 0.691, "PBEsol+SOC": 0.776}, {"member": "(10-12)[1-210] symmetric tilt boundary", "r²SCAN": 0.628, "PBEsol": 0.6, "LAK": 0.701, "PBEsol+SOC": 0.813}, {"member": "(10-13)[1-210] symmetric tilt boundary", "r²SCAN": 0.544, "PBEsol": 0.519, "LAK": 0.611, "PBEsol+SOC": 0.823}, {"member": "(10-14)[1-210] symmetric tilt boundary", "note": "In the transmission's longer slab r²SCAN leaves a force of 0.17 eV/Å on a relaxed atom.", "r²SCAN": 0.806, "PBEsol": 0.774, "LAK": 0.893, "PBEsol+SOC": 1.22}, {"member": "(11-21)[1-100] symmetric tilt boundary", "r²SCAN": 0.955, "PBEsol": 0.92, "LAK": 1.05, "PBEsol+SOC": 1.11}, {"member": "(11-22)[1-100] symmetric tilt boundary", "r²SCAN": 0.853, "PBEsol": 0.807, "LAK": 0.962, "PBEsol+SOC": 0.997}, {"member": "(11-23)[1-100] symmetric tilt boundary", "r²SCAN": 0.869, "PBEsol": 0.836, "LAK": 0.964, "PBEsol+SOC": 1.21}, {"member": "(11-24)[1-100] symmetric tilt boundary", "note": "In the transmission's longer slab r²SCAN leaves a force of 0.11 eV/Å on a relaxed atom.", "r²SCAN": 1.12, "PBEsol": 1.08, "LAK": 1.19, "PBEsol+SOC": 1.37}, {"member": "(20-21)[1-210] symmetric tilt boundary", "r²SCAN": 0.921, "PBEsol": 0.882, "LAK": 1.01, "PBEsol+SOC": 1.1}, {"member": "(20-23)[1-210] symmetric tilt boundary", "r²SCAN": 0.933, "PBEsol": 0.89, "LAK": 1.04, "PBEsol+SOC": 1.24}, {"member": "(21-31) twin boundary", "r²SCAN": 1.52, "PBEsol": 1.43, "LAK": 1.77, "PBEsol+SOC": 1.79}, {"member": "(21-32) twin boundary", "r²SCAN": 1.22, "PBEsol": 1.16, "LAK": 1.4, "PBEsol+SOC": 1.44}, {"member": "(21-33) twin boundary", "r²SCAN": 1.02, "PBEsol": 0.97, "LAK": 1.15, "PBEsol+SOC": 1.26}, {"member": "(21-34) twin boundary", "note": "In the transmission's longer slab r²SCAN leaves a force of 0.10 eV/Å on a relaxed atom.", "r²SCAN": 1.11, "PBEsol": 1.06, "LAK": 1.23, "PBEsol+SOC": 1.49}, {"member": "(22-41)[1-100] symmetric tilt boundary", "note": "Few or none of the search's random starts led straight to this form, so a lower one may well exist.", "r²SCAN": 0.947, "PBEsol": 0.895, "LAK": 1.08, "PBEsol+SOC": 1.09}, {"member": "(22-43)[1-100] symmetric tilt boundary", "r²SCAN": 0.995, "PBEsol": 0.945, "LAK": 1.11, "PBEsol+SOC": 1.17}, {"member": "(30-31)[1-210] symmetric tilt boundary", "note": "The bicrystal in which it was searched was distorted even in its grains' middles, so thicker grains may have another form. In the transmission's longer slab r²SCAN leaves a force of 0.11 eV/Å on a relaxed atom.", "r²SCAN": 1.09, "PBEsol": 1.03, "LAK": 1.28, "PBEsol+SOC": 1.18}, {"member": "(30-32)[1-210] symmetric tilt boundary", "note": "In the transmission's longer slab r²SCAN leaves a force of 0.12 eV/Å on a relaxed atom.", "r²SCAN": 1.12, "PBEsol": 1.06, "LAK": 1.25, "PBEsol+SOC": 1.22}, {"member": "(30-34)[1-210] symmetric tilt boundary", "note": "The bicrystal in which it was searched was distorted even in its grains' middles, so thicker grains may have another form. In the transmission's longer slab r²SCAN leaves a force of 0.10 eV/Å on a relaxed atom.", "r²SCAN": 1.14, "PBEsol": 1.07, "LAK": 1.3, "PBEsol+SOC": 1.31}, {"member": "(31-41) twin boundary", "r²SCAN": 1.83, "PBEsol": 1.7, "LAK": 2.14, "PBEsol+SOC": 1.93}, {"member": "(31-42) twin boundary", "note": "In the transmission's longer slab r²SCAN leaves a force of 0.12 eV/Å on a relaxed atom.", "r²SCAN": 1.71, "PBEsol": 1.61, "LAK": 1.95, "PBEsol+SOC": 1.86}, {"member": "(31-43) twin boundary", "r²SCAN": 1.3, "PBEsol": 1.24, "LAK": 1.46, "PBEsol+SOC": 1.58}, {"member": "(31-44) twin boundary", "r²SCAN": 1.3, "PBEsol": 1.22, "LAK": 1.49, "PBEsol+SOC": 1.54}, {"member": "Σ13 (31-40)[0001] symmetric tilt boundary", "r²SCAN": 1.75, "PBEsol": 1.61, "LAK": 2.11, "PBEsol+SOC": 1.85}, {"member": "Σ7 (21-30)[0001] symmetric tilt boundary", "r²SCAN": 1.07, "PBEsol": 1.0, "LAK": 1.28, "PBEsol+SOC": 1.23}], "agreement": {"margin": 0.02, "all methods": {"on_each_member's_sign": {"agree": 25, "disagree": 0}, "on_each_pair's_order": {"agree": 246, "disagree": 32, "too_close_to_tell": 22}}, "PBEsol against r²SCAN": {"on_each_member's_sign": {"agree": 25, "disagree": 0}, "on_each_pair's_order": {"agree": 284, "disagree": 0, "too_close_to_tell": 16}, "mean_difference": -0.0587, "mean_absolute_difference_as_percent_of_the_mean_size": 5.4, "mean_absolute_difference_in_changes_between_members_as_percent_of_their_mean_size": 8.6}, "LAK against r²SCAN": {"on_each_member's_sign": {"agree": 25, "disagree": 0}, "on_each_pair's_order": {"agree": 279, "disagree": 5, "too_close_to_tell": 16}, "mean_difference": 0.149, "mean_absolute_difference_as_percent_of_the_mean_size": 13.6, "mean_absolute_difference_in_changes_between_members_as_percent_of_their_mean_size": 22.7}, "PBEsol+SOC against r²SCAN": {"on_each_member's_sign": {"agree": 25, "disagree": 0}, "on_each_pair's_order": {"agree": 252, "disagree": 20, "too_close_to_tell": 28}, "mean_difference": 0.209, "mean_absolute_difference_as_percent_of_the_mean_size": 19.0, "mean_absolute_difference_in_changes_between_members_as_percent_of_their_mean_size": 27.3}}}]}